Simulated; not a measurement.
{"formula": "Ti5Si3", "space_group": "P6_3/mcm", "property": "relaxed structure and ground state", "method": {"name": "PBEsol", "program": "dft", "in_general": "The crystal is relaxed with density functional theory in a plane-wave PAW code, using PBEsol, a GGA functional, with spin. DFT starts from a learned potential's guess (PET-MAD or PET-OMat) where that lies near the starting structure, and from the starting structure too where the guess goes far. A few collinear magnetic orders are tried wherever a moment survives, and the relaxation keeps the starting symmetry unless such an order lowers it. All this is at 0 K, for perfectly ordered crystals, without zero-point energy, spin–orbit coupling, a Hubbard U or long-range dispersion forces."}, "values": {"volume_Å3_per_atom": 15.04, "density_g_per_cm3": 4.47, "formation_energy_eV_per_atom": -0.829, "band_gap_eV": 0.0, "magnetic_order": "none"}, "structure": {"cell": {"a": 7.404, "c": 5.068}, "sites": [["Ti", "4d", "1/3", "2/3", 0], ["Ti", "6g", 0.2496, 0, 0.25], ["Si", "6g", 0.6076, 0, 0.25]], "relaxed_in": "PBEsol", "starting_structure": "a measured one from the Crystallography Open Database", "before_relaxation": {"space_group": "P6_3/mcm", "cell": {"a": 7.465, "c": 5.162}, "sites": [["Ti", "4d", "1/3", "2/3", 0], ["Ti", "6g", 0.23, 0, 0.25], ["Si", "6g", 0.6, 0, 0.25]]}}, "measured": ["Measured at an unlisted temperature: a = 7.465 Å and c = 5.162 Å (Journal of Metals 3, 772, 1951; COD 1541130). The relaxed volume is 3.4% smaller. In the measured cell, the relaxed fractional coordinates put every atom within 0.15 Å of its measured place."], "notes_on_the_results": {"notes": ["Relaxed Ti₅Si₃: space group P6_3/mcm, 16 atoms in the primitive cell, 15.04 Å³ per atom, 4.47 g/cm³", "Neighbours: Ti1 has 8 Ti (2 at 2.53 and 6 at 3.10 Å) and 6 Si at 2.61 Å. Ti2 has 5 Si (2 at 2.55, 1 at 2.65 and 2 at 2.75 Å) and 10 Ti (4 at 3.10, 4 at 3.14 and 2 at 3.20 Å). Si has 9 Ti at 2.55 to 2.75 Å. The shortest Si–Si distance is 2.99 Å.", "Formation energy: −0.829 eV per atom, from ω-Ti (space group P6/mmm; PBEsol puts this form 14 meV per atom lower than hcp Ti) and Si (space group Fd-3m).", "Magnetism: no moments. No lower state came from starting with parallel spins.", "Band gap (PBEsol): none, so it is a metal. The density of states at the Fermi level, averaged over about 0.1 eV, is 0.53 per eV per atom."]}, "run_times": {"this_calculation": ["PBEsol single point, 5 runs (16 atoms): from 8 s (175 k-points, light settings) to 16 s (490 k-points) on 4 vCPUs (Intel Xeon), summing to 59 s.", "PBEsol relaxation (16 atoms, 200 k-points, 7 steps): 24 s on 4 vCPUs (Intel Xeon).", "PBEsol single point with band energies (16 atoms, 216 k-points, bands at 104 k-points): 23 s on 16 vCPUs (AMD EPYC).", "Together these used 12 vCPU-minutes."]}}